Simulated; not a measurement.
{"formula": "Ca3MgTe4", "space_group": "Cmmm", "property": "surface energy and band edges", "of": {"face": "(0 1 0)", "terminations": ["Ca2Te2, with CaMgTe2 at 3.13 Å beneath it as cut", "CaMgTe2, with Ca2Te2 at 3.13 Å beneath it as cut"]}, "method": {"name": "r²SCAN+rVV10 on a slab, with HSE06 for the band edges that are marked so", "program": "dft", "known_error": "In our tests on ten faces, ionisation energies were on average 0.4 eV off in HSE06 and 0.8 in r²SCAN, and up to 1.1 and 1.7 too low (MgO), and seven faces' affinities 0.3 and 0.4 eV off on average, and up to 0.9 and 1.2; the surface energy is untested."}, "notes": ["The cut breaks 7.7 Ca–Te (3.13 to 3.20 Å) and 2.6 Mg–Te (3.05 Å) bonds per nm², for the two new faces together.", "The slab's two sides differ, so its energy and stress are their means, and any pair of numbers is in the order of the terminations.", "The slab is bare and stoichiometric. A learned potential (PET-OMat) chose its cut and starting positions, from which r²SCAN+rVV10 relaxed it, with its middle held. A reconstruction may have been missed.", "The remaining notes are on the crystal's structure and ground state.", "The gap in r²SCAN+rVV10 is typically 20 to 30% too narrow, by our tests.", "With spin–orbit coupling a gap in r²SCAN+rVV10 is usually too narrow, so it needn't be nearer the real one than the gap without."], "structure": {"cell": {"a": 8.832, "b": 12.506, "c": 4.417}, "sites": [["Ca", "2a", 0, 0, 0], ["Ca", "4f", 0.25, 0.25, 0.5], ["Mg", "2b", 0.5, 0, 0], ["Te", "4h", 0.2632, 0, 0.5], ["Te", "4i", 0, 0.2558, 0]], "relaxed_in": "r²SCAN+rVV10", "starting_structure": "a calculated one, made by putting other elements into a structure from the Materials Project or the Crystallography Open Database and relaxing it with the learned potential PET-OMat", "slab": {"atoms": 24, "thickness_A": 18.8, "surface_cell": {"a": 4.42, "b": 8.83, "gamma": 90.0}}}, "values": {"mean_surface_energy_J_per_m2": 0.43, "ionisation_energy_eV": [4.47, 5.03], "electron_affinity_eV": [2.47, 3.03], "ionisation_energy_hse06_eV": [4.62, 5.21], "electron_affinity_hse06_eV": [2.39, 2.98], "mean_tensile_surface_stress_averaged_over_directions_N_per_m": 0.9, "outer_atoms_move_out_from_slab_middle_A": [{"Te": 0.06, "Ca": -0.08}, {"Ca": -0.09, "Mg": -0.27, "Te": 0.1}]}, "ground_state": {"method": "r²SCAN+rVV10", "program": "dft", "energy_above_hull_meV_per_atom": 30, "magnetic_order": "none"}, "notes_on_the_results": {"notes": ["The values leave out spin–orbit coupling, which takes the crystal's gap from 2.00 to 1.73 eV, and can move both band edges."]}, "run_times": {"this_property": ["The learned potential PET-OMat, first guess at the structure, which DFT may not use (8 atoms): 10 s on 4 vCPUs (Intel Xeon).", "The learned potential PET-OMat, screening and relaxations of candidate slabs, 3 runs (at most 128 atoms): from 23 s (1 face) to 2.6 min (13 faces) on 16 vCPUs, summing to 3.5 min.", "r²SCAN+rVV10 relaxation in a fixed cell (32 atoms, 4 k-points, cell with vacuum, 4 steps): 2.2 min on 4 vCPUs (AMD EPYC 7R43).", "r²SCAN+rVV10 single point (32 atoms, 9 k-points, cell with vacuum): 11 s on 16 vCPUs (AMD EPYC 9R45).", "r²SCAN+rVV10 single point, 2 runs (8 atoms): 5 s (72 k-points) and 5 s (60 k-points) on 4 vCPUs.", "r²SCAN+rVV10 relaxation in a fixed cell, 5 runs (cell with vacuum): from 6 s (16 atoms, 8 k-points, 4 steps) to 98 s (64 atoms, 4 k-points, 5 steps) on 16 vCPUs, summing to 3.5 min.", "r²SCAN+rVV10 single point, 5 runs (cell with vacuum): from 28 s (40 atoms, 2 k-points) to 80 s (64 atoms, 6 k-points) on 16 vCPUs (Intel Xeon), summing to 4.7 min.", "r²SCAN+rVV10 single point, 6 runs: from 26 s (8 atoms, 66 k-points) to 4.1 min (24 atoms, 15 k-points, cell with vacuum) on 4 vCPUs (Intel Xeon), summing to 11 min.", "r²SCAN+rVV10 single point with band energies, 3 runs (cell with vacuum): from 57 s (48 atoms, 9 k-points, bands at 13 k-points) to 6.1 min (64 atoms, 6 k-points, bands at 17 k-points) on 16 vCPUs (Intel Xeon), summing to 8.0 min.", "r²SCAN+rVV10 single point with band energies (8 atoms, 45 k-points, bands at 1 k-point): 9 s on 4 vCPUs (Intel Xeon).", "HSE06 single point with band energies (8 atoms, 45 k-points, bands at 1 k-point): 20 s on 16 vCPUs (Intel Xeon).", "HSE06 single point, 3 runs (cell with vacuum): from 34 s (32 atoms, 4 k-points) to 2.3 min (40 atoms, 2 k-points) on 16 vCPUs, summing to 3.8 min.", "Together these used 7.3 vCPU-hours.", "These runs were for 3 cuts of its faces together."]}}